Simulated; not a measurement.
{"formula": "Sr2ZnZrS5", "space_group": "Cmc2_1", "property": "band gap under pressure", "method": {"name": "r²SCAN, from cells of slightly less and more volume with the shape and atoms relaxed, at 0 K", "program": "dft", "known_error": "In our tests of r²SCAN on nine mostly stiff crystals without moments, the gap's dE/d ln V was on average 1.0 eV from the measured one and its dE/dP 7 meV per GPa, though a soft crystal's error per GPa can be many times that."}, "notes": ["The remaining notes are on the crystal's structure and ground state.", "The gap in r²SCAN is typically 20 to 30% too narrow, by our tests."], "values": {"gap_slope_with_pressure_meV_per_GPa": -48.1, "gap_slope_with_log_volume_eV": 2.47, "least_direct_gap_slope_with_log_volume_eV": 2.25, "hydrostatic_bulk_modulus_GPa": 51.4}, "structure": {"cell": {"a": 3.896, "b": 17.251, "c": 12.275}, "sites": [["Sr", "4a", 0, 0.1079, 0], ["Sr", "4a", 0, 0.1251, 0.371], ["Zn", "4a", 0, 0.4451, 0.237], ["Zr", "4a", 0, 0.2106, 0.6656], ["S", "4a", 0, 0.0595, 0.6343], ["S", "4a", 0, 0.2851, 0.0246], ["S", "4a", 0, 0.3045, 0.3075], ["S", "4a", 0, 0.3546, 0.6798], ["S", "4a", 0, 0.4999, 0.4029]], "relaxed_in": "r²SCAN", "starting_structure": "a calculated one from the Alexandria database"}, "ground_state": {"method": "r²SCAN", "program": "dft", "energy_above_hull_meV_per_atom": 20, "band_gap_eV": 1.21, "magnetic_order": "none"}, "notes_on_the_results": {"notes": ["With 2% less and more volume (steps of 0.02 in ln V), and the shape and atoms relaxed, the pressure changes by +1.08 and −0.97 GPa, which is a bulk modulus of 51.4 GPa. Each 1% of volume changes a by 0.22%, b by 0.34% and c by 0.44%.", "The r²SCAN gap changes by −50 meV when squeezed and by +49 meV when stretched, so dE/d ln V is 2.47 eV and dE/dP is −48.1 meV per GPa.", "The least direct gap changes by −45 meV when squeezed and by +45 meV when stretched, so its dE/d ln V is 2.25 eV and its dE/dP is −43.9 meV per GPa."]}, "run_times": {"this_property": ["r²SCAN relaxation in a fixed cell, 6 runs (18 atoms, 120 k-points): from 25 s (3 steps) to 51 s (7 steps) on 16 vCPUs (AMD EPYC), summing to 3.5 min.", "r²SCAN single point with band energies, 3 runs (18 atoms, 24 k-points, bands at 54 k-points): 17 to 21 s each on 16 vCPUs, summing to 56 s.", "Together these used 70 vCPU-minutes."]}}